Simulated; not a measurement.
{"formula": "Ag7NbS6", "space_group": "Pc", "property": "electric field gradients and quadrupole couplings", "method": {"name": "r²SCAN", "program": "dft", "known_error": "In our tests on 74 crystals, 83 quadrupole couplings of various elements lay typically 10% from the measured ones, and within 25% four times in five, though small ones can be far off."}, "notes": ["The gradients are for atoms at rest. Vzz is the tensor's principal value of largest size. A coupling is the size of eQVzz/h, for the isotope's tabulated quadrupole moment Q (Stone, IAEA, INDC(NDS)-0833, 2021). A site's number counts its element's sites in the structure's order.", "The remaining notes are on the crystal's structure and ground state.", "r²SCAN puts Cu's and Ag's filled d levels too high, so such a compound's gap is typically 0.6 to 1.1 eV too narrow, and can close."], "caution": "Some of these results are doubtful; see the notes after them.", "values": {"sites": {"Ag1": {"Vzz_1e21_V_per_m2": -11.0, "asymmetry": 0.52}, "Ag2": {"Vzz_1e21_V_per_m2": -5.63, "asymmetry": 0.61}, "Ag3": {"Vzz_1e21_V_per_m2": -17.1, "asymmetry": 0.02}, "Ag4": {"Vzz_1e21_V_per_m2": -3.4, "asymmetry": 0.6}, "Ag5": {"Vzz_1e21_V_per_m2": -7.83, "asymmetry": 0.84}, "Ag6": {"Vzz_1e21_V_per_m2": -14.1, "asymmetry": 0.32}, "Ag7": {"Vzz_1e21_V_per_m2": 7.81, "asymmetry": 0.48}, "Nb": {"Vzz_1e21_V_per_m2": 1.93, "asymmetry": 0.76, "Vzz_axis": "at 46° to its shortest bond (to S)", "isotope": "93Nb", "quadrupole_coupling_size_MHz": 14.9, "highest_NQR_line_MHz": 2.37}, "S1": {"Vzz_1e21_V_per_m2": 1.92, "asymmetry": 0.39, "isotope": "33S", "quadrupole_coupling_size_MHz": 3.23, "highest_NQR_line_MHz": 1.65}, "S2": {"Vzz_1e21_V_per_m2": -4.3, "asymmetry": 0.98, "isotope": "33S", "quadrupole_coupling_size_MHz": 7.21, "highest_NQR_line_MHz": 4.14}, "S3": {"Vzz_1e21_V_per_m2": -4.71, "asymmetry": 0.79, "isotope": "33S", "quadrupole_coupling_size_MHz": 7.9, "highest_NQR_line_MHz": 4.34}, "S4": {"Vzz_1e21_V_per_m2": 4.11, "asymmetry": 0.88, "isotope": "33S", "quadrupole_coupling_size_MHz": 6.9, "highest_NQR_line_MHz": 3.87}, "S5": {"Vzz_1e21_V_per_m2": -4.05, "asymmetry": 0.46, "isotope": "33S", "quadrupole_coupling_size_MHz": 6.8, "highest_NQR_line_MHz": 3.52}, "S6": {"Vzz_1e21_V_per_m2": 6.69, "asymmetry": 0.21, "isotope": "33S", "quadrupole_coupling_size_MHz": 11.2, "highest_NQR_line_MHz": 5.65}}}, "structure": {"cell": {"a": 7.598, "b": 7.315, "c": 13.208, "beta": 125.82}, "sites": [["Ag", "2a", 0, 0.0079, 0], ["Ag", "2a", 0.1468, 0.417, 0.7854], ["Ag", "2a", 0.3162, 0.4511, 0.6336], ["Ag", "2a", 0.4024, 0.16, 0.2181], ["Ag", "2a", 0.416, 0.0613, 0.9904], ["Ag", "2a", 0.6742, 0.1464, 0.7293], ["Ag", "2a", 0.7911, 0.3722, 0.9389], ["Nb", "2a", 0.6815, 0.2569, 0.5015], ["S", "2a", 0.1736, 0.2915, -0.0099], ["S", "2a", 0.3077, 0.2479, 0.3751], ["S", "2a", 0.4223, 0.2085, 0.782], ["S", "2a", 0.808, 0.2722, 0.3776], ["S", "2a", 0.765, 0.4846, 0.118], ["S", "2a", 0.8312, 0.0017, 0.6318]], "relaxed_in": "r²SCAN", "starting_structure": "a calculated one from the Materials Project"}, "ground_state": {"method": "r²SCAN", "program": "dft", "energy_above_hull_meV_per_atom": 29, "magnetic_order": "none"}, "notes_on_the_results": {"notes": ["By Löwdin's projections, Nb's d orbitals hold 4.00 electrons, and dxy + dx²−y² − (dxz + dyz)/2 − dz² is 0.00, with z along the axis of Vzz. These counts move charge from anions to cations, so they compare only between sites with like neighbours, and to about 0.03 electron. A positive imbalance makes Vzz more positive, but uneven p orbitals, which aren't counted, often outweigh it.", "Where the asymmetry is near 1, Vzz's sign and axis say little.", "The remaining notes are on the crystal's structure and ground state.", "The crystal's relaxation moved far from the starting structure."]}, "run_times": {"this_property": ["r²SCAN single point with electric field gradients (28 atoms, 72 k-points): 21 s on 16 vCPUs (AMD EPYC).", "r²SCAN single point (28 atoms, 72 k-points): 48 s on 16 vCPUs (AMD EPYC).", "Together these used 18 vCPU-minutes."]}}